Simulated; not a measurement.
{"property": "hyperfine couplings of a paramagnetic defect, as ESR and ENDOR would see them", "host": "orthorhombic Si₂N₂O", "formula": "Si2N2O", "defect": "a vacancy of N", "symbol": "v_N", "charge": 0, "spin_S": "1/2", "method": "Every coupling is calculated by DFT, and not measured, in the plane-wave PAW program VASP 6.6.1 (a patched build), with the tensors as in Szász, Hornos, Marsman and Gali (Phys. Rev. B 88, 075202). Each is under its method's name: the screened hybrid HSE06; DD-PBE0, an unscreened hybrid with a share of 1/ε∞ = 0.311 of exact exchange (with ε∞ from r²SCAN in our DFT code); the meta-GGA r²SCAN; or the GGA PBEsol. With less exact exchange a trapped carrier tends to spread further. The cell has 160 sites, on r²SCAN's lattice from our DFT code, with the Γ point alone, a cutoff of 400 eV and the PAW files N, O and Si_GW. The starting structure and the spin came from an earlier search over sites, shapes and spins, in r²SCAN and HSE06 in our DFT code. HSE06 relaxed it at that spin, aiming at forces under 0.05 eV/Å. Each method was then made self-consistent at that one structure and spin, from HSE06's orbitals. The contact term includes VASP's perturbative term for the core's polarisation at N and O, which VASP finds with a GGA's potential in every method. It leaves out the frozen core's polarisation at Si. The calculation is scalar-relativistic, with no spin–orbit coupling, and so has no g shift and no orbital term. It has no vibrations either. Nuclear spins, moments and abundances are from EasySpin's table, after Stone (IAEA INDC(NDS)-0658 and 0650).", "lab_check": "For nuclei other than transition-metal guests' own, the method passed its check against 73 measured couplings of 45 centres: HSE06's median error in a coupling's size was 7%, with 65 within 30%. DD-PBE0's was 7%, r²SCAN's 10% and PBEsol's 19%. HSE06's median error in 16 measured quadrupole couplings' sizes was 8%, and 58 of 71 centres had the point group of their source's model. Signs weren't checked, and many of the measured values were read from abstracts or from others' tables. Another 8 measured centres have no finished calculation.", "known_error": "In tests in HSE06 on a few centres, the largest coupling of the atom with the most spin changed by up to 7% in a cell twice as large (5 centres, in SiC, AlN, Si₃N₄ and HfO₂), by up to 3% with a higher cutoff and finer grids (9 centres), and by under 1% when relaxed further (10). In the first two of those tests, weaker couplings changed by up to 11% and 6%. All of those were at the Γ point. For five more centres in smaller cells of InGaZnO₄, In₂O₃ and ZnO, three of them at a mean-value point, the higher cutoff and finer grids changed none by over 4%. In narrower gaps the spin reaches further, and the errors are larger: for Se⁺ in Si, in PBEsol, 512 sites on a mesh changed the nearest Si's coupling by about 20%, and a weaker one by over a factor of two. Each PAW file was tested on a few small radicals or free ions, against all-electron X2C in PySCF in the same functional, with the coupling's operator by our own code. Each isotope below has VASP's error in a for the worst test with s-like spin, and for the worst with pure p or d spin, whose a comes from polarisation alone, where there was such a test. Those errors are percentages of the all-electron HSE06 value, and a positive one lies on the side away from zero. With p or d spin, much of r²SCAN's and PBEsol's difference from HSE06 in a is this error in the core's treatment, so b and the atoms' spins compare the functionals more fairly. The field gradients weren't tested in that way. Quadrupole couplings of B, Zn, Ga, Ge and In may be somewhat off. Searching 61 defects again, with three times the random moves, found a lower state at 7 of their 183 stable charges (4%).", "definitions": "Couplings are for H = S·A·I, with the state's whole spin S, and include the sign of the isotope's magnetic moment. The isotropic part a is the contact term. The axial part b is half of the dipolar principal value of largest size, so an axial tensor has a + 2b along its axis and a − b across it. At g = 2, 28.0 MHz splits a line by 1 mT. Vzz is the electric field gradient's principal value of largest size, and η is |Vxx − Vyy|/|Vzz|. In the methods other than HSE06, b and Vzz are from the principal values whose axes lie nearest to HSE06's. An atom's spin is the net spin, in electrons, of all the space that is nearer to it than to any other atom, so a vacancy's is shared among its neighbours. The parts by angular momentum are those within its PAW sphere, which misses much of a diffuse orbital and can take in some of a neighbour's. Places are in Å from the defect's middle. They and the axes are in the Cartesian frame of the primitive cell below. A small v is a vacancy.", "notes": ["The search met a lower state, at this charge or another, in which the host had rearranged further or another defect had formed. That state wasn't taken as a start.", "The search left doubts about this state, such as whether the rearranged host holds its carrier as much as the defect does, or whether it's the lowest."], "structure_in_HSE06": {"in_words": "A 3-fold site of N is empty.", "atoms_as_element_x_y_z_spin": ["Si 0.23 0.17 1.41 0.11", "Si -0.91 1.28 -0.60 0.17", "Si 0.47 -1.63 -0.68 0.40"]}, "spin_on_all_atoms_by_element": {"HSE06": {"N": 0.18, "O": 0.09, "Si": 0.72}, "DD-PBE0": {"N": 0.18, "O": 0.09, "Si": 0.72}, "r²SCAN": {"N": 0.18, "O": 0.09, "Si": 0.72}, "PBEsol": {"N": 0.2, "O": 0.1, "Si": 0.7}}, "isotopes": {"²⁹Si": {"I": "1/2", "γ/2π_MHz/T": -8.465, "natural_abundance_percent": 4.6832, "tests_on_radicals": {"with s-like spin": {"all_electron_a_in_HSE06_MHz": -416, "VASP's_error_percent": {"HSE06": 1, "r²SCAN": -5, "PBEsol": 2}}, "with pure p spin": {"all_electron_a_in_HSE06_MHz": -145, "VASP's_error_percent": {"HSE06": 3, "r²SCAN": -15, "PBEsol": 8}}, "VASP's_error_in_b_in_HSE06_percent": -1}}, "¹⁷O": {"I": "5/2", "γ/2π_MHz/T": -5.774, "Q_barn": -0.0256, "natural_abundance_percent": 0.038, "tests_on_radicals": {"with s-like spin": {"all_electron_a_in_HSE06_MHz": -275, "VASP's_error_percent": {"HSE06": 3, "r²SCAN": 15, "PBEsol": 6}}, "with pure p spin": {"all_electron_a_in_HSE06_MHz": -58.8, "VASP's_error_percent": {"HSE06": 5, "r²SCAN": 69, "PBEsol": 19}}, "VASP's_error_in_b_in_HSE06_percent": 2}}, "¹⁴N": {"I": "1", "γ/2π_MHz/T": 3.078, "Q_barn": 0.02044, "natural_abundance_percent": 99.632, "tests_on_radicals": {"with s-like spin": {"all_electron_a_in_HSE06_MHz": 127, "VASP's_error_percent": {"HSE06": 2, "r²SCAN": 13, "PBEsol": 5}}, "with pure p spin": {"all_electron_a_in_HSE06_MHz": 26.2, "VASP's_error_percent": {"HSE06": 6, "r²SCAN": 67, "PBEsol": 22}}, "VASP's_error_in_b_in_HSE06_percent": 3}}}, "about_the_shells": "No symmetry was imposed on the runs. The approximate point group has those of the crystal's operations that keep the nearby atoms within 0.07 Å (0.2 Å in a flexible network, if its bonds match), and the main spins and their couplings within 15%, in HSE06 or on a mesh if one was run. Spins and tensors are averaged over it, since the supercell and its k-point often have less symmetry than the defect. Where they split like nuclei by more than that, the group found is too low. A shell is the nuclei of one element that lie about as far from the defect's middle and whose principal values match within about 5% of the largest, by symmetry or by chance. Its values are their mean, and its place, neighbours and axis are those of one of them. Only the defect's own atoms, those with the most spin and the most strongly coupled are given, and none that lies nearly as close to the defect's image in the next cell. The values are for one frozen structure, whose spin can be gathered on fewer atoms than ESR finds. A real centre that hops or tunnels between like distortions shows their average, and one on another of the host's sites may differ.", "approximate_point_group": "C1", "shells": [{"nucleus": "²⁹Si", "count": 1, "role": "the one with the most spin in HSE06", "place_Å": "0.47 -1.63 -0.68", "neighbours": "1 O at 1.62 Å and 2 N at 1.72 to 1.74 Å", "spin_on_each_atom": {"HSE06": 0.399, "DD-PBE0": 0.404, "r²SCAN": 0.399, "PBEsol": 0.368}, "spin_in_its_sphere_in_HSE06": {"s": 0.073, "p": 0.127, "d": 0.014}, "isotropic_a_MHz": {"HSE06": -674, "DD-PBE0": -682, "r²SCAN": -694, "PBEsol": -637}, "axial_b_MHz": {"HSE06": -44.5, "DD-PBE0": -45.4, "r²SCAN": -44.1, "PBEsol": -40.2}, "principal_values_in_HSE06_MHz": [-763, -630, -628], "axis_of_b_in_HSE06": "-0.06 0.82 0.57"}, {"nucleus": "²⁹Si", "count": 1, "place_Å": "-0.91 1.28 -0.60", "from_the_nearest_atom_with_the_most_spin_Å": 3.22, "neighbours": "1 O at 1.63 Å and 2 N at 1.72 to 1.75 Å", "spin_on_each_atom": {"HSE06": 0.172, "DD-PBE0": 0.173, "r²SCAN": 0.171, "PBEsol": 0.166}, "spin_in_its_sphere_in_HSE06": {"s": 0.038, "p": 0.056, "d": 0.009}, "isotropic_a_MHz": {"HSE06": -350, "DD-PBE0": -353, "r²SCAN": -358, "PBEsol": -343}, "axial_b_MHz": {"HSE06": -20.7, "DD-PBE0": -21.1, "r²SCAN": -20.7, "PBEsol": -19.0}, "principal_values_in_HSE06_MHz": [-391, -330, -328], "axis_of_b_in_HSE06": "0.45 -0.59 0.67"}, {"nucleus": "²⁹Si", "count": 1, "place_Å": "0.23 0.17 1.41", "from_the_nearest_atom_with_the_most_spin_Å": 2.77, "neighbours": "1 O at 1.65 Å and 2 N at 1.77 Å", "spin_on_each_atom": {"HSE06": 0.113, "DD-PBE0": 0.112, "r²SCAN": 0.112, "PBEsol": 0.124}, "spin_in_its_sphere_in_HSE06": {"s": -0.006, "p": 0.009, "d": 0.026}, "isotropic_a_MHz": {"HSE06": 58.1, "DD-PBE0": 64.9, "r²SCAN": 50.3, "PBEsol": 17.3}, "axial_b_MHz": {"HSE06": -8.61, "DD-PBE0": -8.72, "r²SCAN": -8.81, "PBEsol": -7.9}, "principal_values_in_HSE06_MHz": [70.5, 63.0, 40.9], "axis_of_b_in_HSE06": "-0.47 0.86 -0.20"}, {"nucleus": "¹⁷O", "count": 1, "place_Å": "2.04 -2.01 -0.58", "from_the_nearest_atom_with_the_most_spin_Å": 1.62, "neighbours": "2 Si at 1.62 to 1.63 Å", "spin_on_each_atom": {"HSE06": 0.064, "DD-PBE0": 0.063, "r²SCAN": 0.064, "PBEsol": 0.065}, "spin_in_its_sphere_in_HSE06": {"s": 0.005, "p": 0.045}, "isotropic_a_MHz": {"HSE06": -45.3, "DD-PBE0": -46.2, "r²SCAN": -49.2, "PBEsol": -41.3}, "core's_part_of_a_in_HSE06_MHz": 7.47, "axial_b_MHz": {"HSE06": -10.3, "DD-PBE0": -10.3, "r²SCAN": -10.4, "PBEsol": -9.96}, "principal_values_in_HSE06_MHz": [-65.8, -35.6, -34.4], "axis_of_b_in_HSE06": "-0.55 0.76 0.35", "quadrupole_coupling_eQVzz/h_MHz": {"HSE06": -4.97, "DD-PBE0": -5.01, "r²SCAN": -4.7, "PBEsol": -4.65}, "η_in_HSE06": 0.28}, {"nucleus": "¹⁷O", "count": 1, "place_Å": "-2.49 0.88 -0.46", "from_the_nearest_atom_with_the_most_spin_Å": 3.88, "neighbours": "2 Si at 1.63 to 1.64 Å", "spin_on_each_atom": {"HSE06": 0.015, "DD-PBE0": 0.015, "r²SCAN": 0.015, "PBEsol": 0.016}, "spin_in_its_sphere_in_HSE06": {"s": 0.003, "p": 0.009}, "isotropic_a_MHz": {"HSE06": -27.8, "DD-PBE0": -27.7, "r²SCAN": -28.7, "PBEsol": -28.2}, "core's_part_of_a_in_HSE06_MHz": 1.02, "axial_b_MHz": {"HSE06": -2.24, "DD-PBE0": -2.25, "r²SCAN": -2.28, "PBEsol": -2.21}, "principal_values_in_HSE06_MHz": [-32.2, -25.7, -25.3], "axis_of_b_in_HSE06": "0.84 -0.17 0.52", "quadrupole_coupling_eQVzz/h_MHz": {"HSE06": -5.6, "DD-PBE0": -5.64, "r²SCAN": -5.35, "PBEsol": -5.28}, "η_in_HSE06": 0.06}, {"nucleus": "²⁹Si", "count": 1, "place_Å": "-0.96 -4.30 -0.76", "from_the_nearest_atom_with_the_most_spin_Å": 3.04, "neighbours": "1 O at 1.62 Å and 3 N at 1.72 to 1.73 Å", "spin_on_each_atom": {"HSE06": 0.009, "DD-PBE0": 0.009, "r²SCAN": 0.009, "PBEsol": 0.009}, "spin_in_its_sphere_in_HSE06": {"s": 0.003, "p": 0.004, "d": 0.001}, "isotropic_a_MHz": {"HSE06": -27.0, "DD-PBE0": -26.6, "r²SCAN": -28.2, "PBEsol": -28.8}, "axial_b_MHz": {"HSE06": -1.83, "DD-PBE0": -1.83, "r²SCAN": -1.85, "PBEsol": -1.78}, "principal_values_in_HSE06_MHz": [-30.7, -25.2, -25.1], "axis_of_b_in_HSE06": "0.10 0.78 0.61"}, {"nucleus": "¹⁴N", "count": 1, "place_Å": "-0.57 -2.81 0.00", "from_the_nearest_atom_with_the_most_spin_Å": 1.72, "neighbours": "3 Si at 1.71 to 1.73 Å", "spin_on_each_atom": {"HSE06": 0.037, "DD-PBE0": 0.037, "r²SCAN": 0.036, "PBEsol": 0.037}, "spin_in_its_sphere_in_HSE06": {"s": 0.006, "p": 0.02}, "isotropic_a_MHz": {"HSE06": 18.2, "DD-PBE0": 18.4, "r²SCAN": 19.4, "PBEsol": 17.3}, "core's_part_of_a_in_HSE06_MHz": -1.21, "axial_b_MHz": {"HSE06": 1.85, "DD-PBE0": 1.86, "r²SCAN": 1.87, "PBEsol": 1.77}, "principal_values_in_HSE06_MHz": [21.9, 16.6, 16.2], "axis_of_b_in_HSE06": "0.40 0.92 -0.04", "quadrupole_coupling_eQVzz/h_MHz": {"HSE06": -2.05, "DD-PBE0": -2.07, "r²SCAN": -1.95, "PBEsol": -1.92}, "η_in_HSE06": 0.19}, {"nucleus": "¹⁴N", "count": 1, "place_Å": "-0.61 2.86 0.02", "from_the_nearest_atom_with_the_most_spin_Å": 4.67, "neighbours": "3 Si at 1.71 to 1.72 Å", "spin_on_each_atom": {"HSE06": 0.051, "DD-PBE0": 0.051, "r²SCAN": 0.053, "PBEsol": 0.054}, "spin_in_its_sphere_in_HSE06": {"s": 0.005, "p": 0.033}, "isotropic_a_MHz": {"HSE06": 13.0, "DD-PBE0": 13.3, "r²SCAN": 14.8, "PBEsol": 11.9}, "core's_part_of_a_in_HSE06_MHz": -2.43, "axial_b_MHz": {"HSE06": 2.74, "DD-PBE0": 2.73, "r²SCAN": 2.9, "PBEsol": 2.76}, "principal_values_in_HSE06_MHz": [18.5, 10.4, 10.2], "axis_of_b_in_HSE06": "-0.35 0.93 -0.06", "quadrupole_coupling_eQVzz/h_MHz": {"HSE06": -1.84, "DD-PBE0": -1.86, "r²SCAN": -1.71, "PBEsol": -1.67}, "η_in_HSE06": 0.19}], "agreement_between_methods": {"about": "Each is against HSE06. The overlap is 1 − Σ|s − s′|/Σ(|s| + |s′|) over all atoms, and is 1 where their spins are the same. The counts and the mean are over the shells above that have a principal value of 5 MHz or more in HSE06, and the mean is of the changes' sizes, in the principal value whose axis lies nearest to that of HSE06's largest.", "DD-PBE0": {"overlap_of_the_atoms'_spins": 0.99, "shells_with_the_same_sign_of_a": "8 of 8", "same_strongest_shell": true, "mean_change_in_the_largest_principal_value_percent": 2}, "r²SCAN": {"overlap_of_the_atoms'_spins": 0.99, "shells_with_the_same_sign_of_a": "8 of 8", "same_strongest_shell": true, "mean_change_in_the_largest_principal_value_percent": 6}, "PBEsol": {"overlap_of_the_atoms'_spins": 0.96, "shells_with_the_same_sign_of_a": "8 of 8", "same_strongest_shell": true, "mean_change_in_the_largest_principal_value_percent": 12}}, "host_crystal": {"space_group": "Cmc2_1", "primitive_cell_Å": ["0.0000 0.0000 4.8559", "4.4423 2.7505 0.0000", "-4.4423 2.7505 0.0000"], "supercell_matrix": [[-2, 2, 1], [-2, -2, -1], [0, -2, 1]], "nearest_image_Å": 13.5}, "run_times": ["a rough start in PBEsol or PBEsol+U, an HSE06 relaxation, and the couplings in HSE06 and then in the three other methods, in VASP (159 atoms): 3,499 s on 16 vCPUs (AMD EPYC)."]}